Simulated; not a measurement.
{"formula": "Fe3Sn", "space_group": "P6_3/mmc", "property": "lattice thermal conductivity", "of": {"temperature_K": 300}, "method": {"name": "the phonons' Boltzmann equation with three-phonon, four-phonon and isotope scattering but none by electrons or spins, and wave-like tunnelling between branches, on forces from r²SCAN", "program": "The DFT code, phono3py 4.13 and FourPhonon 1.3, with our own scripts for the force constants", "known_error": "In our test on six metals, against the lattice's part in published calculations that have the electrons' scattering, three came within 15% and three were about 2 to 4 times too high, and four carbides and nitrides that we checked for their high values were 4 to 9 times too high."}, "notes": ["The conductivity is a mean over directions, for the perfect lattice as it is at 0 K, whether or not that survives to this temperature.", "The force constants were fitted to the forces in 78 randomly displaced supercells, without the long-range forces of Born charges, which need a gap.", "The forces are those of the ferromagnetic state that was calculated, at 0 K. Heat that the spins carry is left out, and so is their scattering of phonons. That scattering would lower the lattice's part, above all where the spins are disordered.", "In r²SCAN the crystal has no gap, or one of under 0.1 eV. Heat that electrons carry, which is most of a good metal's, is left out, and so is their scattering of phonons. In our test, InAs, InSb and black phosphorus, whose calculated gaps are under 0.1 eV, came within 13% of their measured conductivities. Cu, TiC and θ-TaN came within 15% of the lattice's part in published calculations that have that scattering, but W was 4 times as high. Al was about 2 to 3.5 times as high as published even without it. TiN, HfN, TaC and NbC, which were checked for their high values, were 4 to 9 times as high as published lattice parts.", "The strongest bonds set the cubic forces' share, which says little of a loosely held atom.", "The carriers' medians are weighted by the heat that each mode carries, and that of the free path needn't be the product of the other two. These medians follow whichever modes still carry the heat, so more scattering can raise them.", "Branches are counted from the lowest at each wavevector.", "The phonons' mesh has 1,573 wavevectors, and a listed mode's share of the heat is that of all its equivalent wavevectors together. The modes nearest Γ also stand for the longer waves that the mesh misses, so their shares, and those of the lowest frequencies, depend on the mesh.", "Tunnelling between branches is in the conductivity, and is left out of the shares of the heat and of the medians. Tunnelling isn't calculated again for any figure in grains, with one isotope or without four-phonon scattering.", "The grains' walls are taken to scatter every phonon.", "The heat capacity and the diffusivity too are the vibrations' alone.", "The supercells' electrons are smeared by 0.2 eV, which weakens any anomaly that comes from the Fermi surface.", "Wavevectors q are in the reciprocal axes of the conventional cell.", "The values leave out spin–orbit coupling.", "The remaining notes are on the crystal's structure and ground state.", "r²SCAN puts the magnetic metals Cr, Fe and Co too low in energy beside many of their compounds, so one that has been made can seem unstable, most of all where that element is among its competing phases. r²SCAN puts grey tin, the reference for Sn, about 0.1 eV per atom too far below white tin, the metal (against the real difference in Mehl et al., arXiv:2010.07168). So a metal's formation energy can be about 0.1 eV too high for each Sn atom, as our fit to measured intermetallics also finds, with a wide scatter. That changes its energy above the hull only where elemental Sn is a competing phase.", "r²SCAN can give a metal moments that are too large, or that the real one lacks, and can choose the wrong order."], "caution": "Some of these results are doubtful; see the notes after them.", "structure": {"cell": {"a": 5.484, "c": 4.351}, "sites": [["Fe", "6h", 0.8493, 0.6986, 0.25], ["Sn", "2c", "1/3", "2/3", 0.25]], "relaxed_in": "r²SCAN", "starting_structure": "a measured one from the Crystallography Open Database"}, "values": {"conductivity_W_per_m_K": 2.4, "conductivity_by_axis_W_per_m_K": {"a": 2.0, "b": 2.0, "c": 3.2}, "isotopically_pure_conductivity_W_per_m_K": 2.4, "conductivity_in_100_nm_grains_W_per_m_K": 1.9, "lattice_thermal_diffusivity_mm2_per_s": 0.86, "isochoric_heat_capacity_MJ_per_m3_K": 2.75, "heat_carriers": {"median_free_path_nm": 11, "median_speed_km_per_s": 2.4, "median_lifetime_ps": 4.0, "percent_of_heat_capacity_that_carries_half_the_heat": 0.95}, "frequency_below_which_heat_is_carried_cm-1": {"50%": 58, "90%": 178}, "percent_of_heat_by_frequency_cm-1": {"0 to 25": 8, "25 to 50": 34, "50 to 75": 19, "75 to 100": 11, "100 to 125": 7, "125 to 150": 6, "150 to 175": 4, "175 to 200": 5, "200 to 225": 3, "over 225": 3}, "percent_of_heat_by_branch": {"1": 15, "2": 21, "3": 33, "4": 4, "5": 3, "6": 3, "7 to 24": 21}, "modes_that_carry_the_most_heat": [{"branch": 3, "at": "q = (1/11, 0, 0)", "equivalent_wavevectors": 6, "frequency_cm-1": 30, "speed_km_per_s": 4.6, "lifetime_ps": 28, "percent_of_heat": 7.2}, {"branch": 3, "at": "q = (1/11, 0, 1/13)", "equivalent_wavevectors": 12, "frequency_cm-1": 41, "speed_km_per_s": 4.7, "lifetime_ps": 11, "percent_of_heat": 5.0}, {"branch": 2, "at": "q = (1/11, 0, 1/13)", "equivalent_wavevectors": 12, "frequency_cm-1": 26, "speed_km_per_s": 2.9, "lifetime_ps": 24, "percent_of_heat": 4.1}, {"branch": 2, "at": "q = (1/11, 0, 0)", "equivalent_wavevectors": 6, "frequency_cm-1": 16, "speed_km_per_s": 2.4, "lifetime_ps": 53, "percent_of_heat": 3.8}, {"branch": 3, "at": "q = (0, 0, 1/13)", "equivalent_wavevectors": 2, "frequency_cm-1": 32, "speed_km_per_s": 5.4, "lifetime_ps": 28, "percent_of_heat": 3.4}, {"branch": 3, "at": "q = (1/11, 0, 2/13)", "equivalent_wavevectors": 12, "frequency_cm-1": 67, "speed_km_per_s": 4.8, "lifetime_ps": 5.7, "percent_of_heat": 2.2}, {"branch": 1, "at": "q = (1/11, 0, 1/13)", "equivalent_wavevectors": 12, "frequency_cm-1": 21, "speed_km_per_s": 2.4, "lifetime_ps": 16, "percent_of_heat": 1.9}, {"branch": 3, "at": "q = (1/11, 1/11, 1/13)", "equivalent_wavevectors": 12, "frequency_cm-1": 56, "speed_km_per_s": 4.2, "lifetime_ps": 6.0, "percent_of_heat": 1.8}], "heat_capacity_weighted_anharmonic_linewidth_percent_of_frequency": 4.7, "cubic_forces_at_classical_thermal_displacements_percent_of_harmonic": 18, "four_phonon_percent_of_heat_carrying_phonons_scattering": 6, "tunnelling_percent_of_conductivity": 13}, "ground_state": {"method": "r²SCAN", "program": "dft", "energy_above_hull_meV_per_atom": 64, "magnetic_order": "ferromagnetic"}, "notes_on_the_results": {"notes": ["The conductivity would be 6% higher without four-phonon scattering, and unchanged in the relaxation-time approximation.", "Our own correction for the longest sound waves, which phono3py's mesh samples poorly, gives 10% of the conductivity.", "At 300 K its phonons are strongly damped. Heat then also shifts their frequencies, which is left out, and can change the value by a third or more.", "A separate calculation of its harmonic spectrum, by frozen waves, found no imaginary mode at its own wavevectors."]}, "run_times": {"this_property": ["Drawing of randomly displaced supercells: 2 s on 4 vCPUs (AMD EPYC).", "r²SCAN single point, 82 runs (spin-polarised): from 27 s (24 atoms, 60 k-points) to 2.2 min (40 atoms, 112 k-points) on 16 vCPUs, summing to 83 min.", "phono3py and FourPhonon, phonon Boltzmann transport with three-phonon scattering and randomly sampled four-phonon processes, after a fit of force constants to given forces (8 atoms, 1,573 three-phonon q-points): 4.8 min on 16 vCPUs (AMD EPYC).", "Together these used 23 vCPU-hours."]}}